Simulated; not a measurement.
{"material": "β-Al₀.₇₅Ga₁.₂₅O₃/β-Al₁.₂₅In₀.₂₅Ga₀.₅O₃ on β-Ga₂O₃(−201)", "family": "junctions of β-Ga₂O₃'s alloys", "design": {"substrate": "beta-Ga2O3", "face": "-201", "first": "beta-Al0.75Ga1.25O3", "second": "beta-Al1.25In0.25Ga0.5O3"}, "junction": "β-Al₀.₇₅Ga₁.₂₅O₃/β-Al₁.₂₅In₀.₂₅Ga₀.₅O₃ on β-Ga₂O₃(−201)", "structure": "β-gallia", "substrate": "β-Ga₂O₃", "face": "(−201)", "method": {"program": "dft", "version": "0.2.0 for most permittivities and relaxations of superlattices", "settings": "PAW at 520 eV. Each layer is relaxed in r²SCAN as a strained bulk crystal. Its band edges are those of a dielectric-dependent hybrid, which is PBE0 with its share of exact exchange set once to the inverse of the layer's electronic permittivity in r²SCAN. r²SCAN adds the shifts from a finer k-mesh and from spin–orbit coupling. The potentials at the atoms of an r²SCAN superlattice line up the two layers, whose middles are held while the interfaces relax, and the barriers are the mean of its two interfaces'."}, "check_against_measurements": {"summary": "The barrier for electrons was compared with 10 measured junctions of β-(Al,Ga)₂O₃ on β-Ga₂O₃ (Bhuiyan et al., 2020, 2021 and 2023; Wakabayashi et al., 2018), each a valence offset from photoemission plus measured gaps, with up to 52% Al, which was rounded to eighths. Its mean error was 0.07 eV in a value and 0.12 eV in a change between two junctions, but nine of the ten come from one laboratory and are uncertain by 0.15 to 0.2 eV, and four are on (100), which isn't offered here since its calculated value depends by up to 0.2 eV on where the alloy's cell is cut. The barrier for holes, on which the type of alignment rests, failed its check, and the face's effect, alloys with In or more Al, other substrates and the gaps are unchecked.", "properties": {"barrier for electrons": {"bar": "met", "least_change_taken_as_resolved": "0.2 eV"}}, "failed": {"barrier for holes": "an error in a change of 0.133 eV, against a bar of 0.06 and 0.125 for predicting no change"}}, "warnings": "An alloy is one small ordered cell, the interfaces are undoped, and the atoms don't vibrate. Whether a layer could be grown, or would relax its strain, separate or take another structure, is untested.", "definitions": "The barrier for electrons is the second layer's conduction edge less the first's, and that for holes is the first's valence edge less the second's. Of the four methods, the last is the result, and the only one that the check against measurements speaks of. The substrate only sets the lattice in the plane. Strain is positive under tension, against a lattice that in an alloy is interpolated linearly between calculated ones.", "barriers_from_the_first_layer_into_the_second_eV": {"r²SCAN": {"electrons": 0.208, "holes": -0.094}, "HSE06": {"electrons": 0.162, "holes": -0.079}, "dielectric-dependent hybrid": {"electrons": 0.204, "holes": 0.023}, "that hybrid with spin–orbit coupling": {"electrons": 0.205, "holes": 0.022}}, "calculated_alignment": "between straddling and staggered, as one barrier is under 0.1 eV", "layers": [{"material": "β-Al₀.₇₅Ga₁.₂₅O₃", "is_an_ordered_model_of_an_alloy": true, "strains_along_the_cell_vectors_in_the_plane_percent": [1.42, 1.6], "principal_strains_in_the_plane_percent": [1.42, 1.6], "strain_along_the_growth_percent": -1.12, "mean_bonds_A": {"Al–O": 1.952, "Ga–O": 2.003, "Ga–O in tetrahedra": 1.851}, "electronic_permittivity_r2scan": 3.48, "share_of_exact_exchange": 0.288, "orbitals_of_the_edges_r2scan": {"valence": {"O 2p": 0.984, "Ga 3d": 0.01}, "conduction": {"O 2s": 0.306, "O 2p": 0.051, "Al 3s": 0.138, "Ga 4s": 0.497, "Ga 4p": 0.007}}, "gap_eV": {"r²SCAN": 3.48, "HSE06": 4.606, "dielectric-dependent hybrid": 5.731, "that hybrid with spin–orbit coupling": 5.731}, "structure_before_relaxing_A": {"symbols": ["O", "O", "O", "O", "O", "O", "O", "O", "O", "O", "O", "O", "Al", "Al", "Al", "Ga", "Ga", "Ga", "Ga", "Ga"], "cell": [[14.736743, 0.0, 0.0], [0.0, 3.039, 0.0], [3.354943, 0.0, 4.591424]], "positions": [[3.277479, 0.0, 0.996339], [10.645851, 1.5195, 0.996339], [13.043268, 0.0, 1.010113], [5.674897, 1.5195, 1.010113], [8.198485, 0.0, 1.216727], [15.566856, 1.5195, 1.216727], [9.893202, 0.0, 3.374697], [2.52483, 1.5195, 3.374697], [5.048419, 0.0, 3.581311], [12.41679, 1.5195, 3.581311], [14.814208, 0.0, 3.595085], [7.445836, 1.5195, 3.595085], [5.030622, 0.0, 0.027549], [12.398994, 1.5195, 0.027549], [13.061064, 0.0, 4.563876], [5.692693, 1.5195, 4.563876], [14.70209, 0.0, 1.767698], [7.333718, 1.5195, 1.767698], [3.389597, 0.0, 2.823726], [10.757969, 1.5195, 2.823726]]}, "structure_after_relaxing_A": {"symbols": ["O", "O", "O", "O", "O", "O", "O", "O", "O", "O", "O", "O", "Al", "Al", "Al", "Ga", "Ga", "Ga", "Ga", "Ga"], "cell": [[14.736743, 0.0, 0.0], [0.0, 3.039, 0.0], [3.445136, 0.0, 4.581232]], "positions": [[3.366894, 0.0, 0.989491], [10.685802, 1.5195, 0.977762], [13.026165, -0.0, 0.95332], [5.727219, 1.5195, 0.944212], [8.285823, -0.0, 1.168453], [15.57376, 1.5195, 1.206812], [9.942238, 0.0, 3.404323], [2.515341, 1.5195, 3.410379], [5.099283, 0.0, 3.573707], [12.503908, 1.5195, 3.625281], [14.843493, 0.0, 3.618085], [7.559053, 1.5195, 3.590447], [5.052019, 0.0, 0.01432], [12.354915, 1.5195, 0.018298], [13.170861, 0.0, 4.571819], [5.798531, 1.5195, 4.563366], [14.681985, -0.0, 1.752213], [7.394393, 1.5195, 1.723624], [3.406225, 0.0, 2.856964], [10.83089, 1.5195, 2.849446]]}}, {"material": "β-Al₁.₂₅In₀.₂₅Ga₀.₅O₃", "is_an_ordered_model_of_an_alloy": true, "strains_along_the_cell_vectors_in_the_plane_percent": [0.58, 1.13], "principal_strains_in_the_plane_percent": [0.58, 1.13], "strain_along_the_growth_percent": -0.6, "mean_bonds_A": {"In–O": 2.133, "Al–O": 1.959, "Al–O in tetrahedra": 1.786, "Ga–O in tetrahedra": 1.841}, "electronic_permittivity_r2scan": 3.32, "share_of_exact_exchange": 0.302, "orbitals_of_the_edges_r2scan": {"valence": {"O 2p": 0.978, "Al 3p": 0.013}, "conduction": {"O 2s": 0.278, "O 2p": 0.112, "In 5s": 0.177, "In 5p": 0.006, "Al 3s": 0.158, "Al 3p": 0.015, "Ga 4s": 0.25}}, "gap_eV": {"r²SCAN": 3.594, "HSE06": 4.688, "dielectric-dependent hybrid": 5.958, "that hybrid with spin–orbit coupling": 5.958}, "structure_before_relaxing_A": {"symbols": ["O", "O", "O", "O", "O", "O", "O", "O", "O", "O", "O", "O", "In", "Al", "Al", "Al", "Al", "Ga", "Al", "Ga"], "cell": [[14.736743, 0.0, 0.0], [0.0, 3.039, 0.0], [3.374731, 0.0, 4.610527]], "positions": [[3.281773, 0.0, 1.000484], [10.650145, 1.5195, 1.000484], [13.047622, 0.0, 1.014316], [5.67925, 1.5195, 1.014316], [8.203728, 0.0, 1.22179], [15.5721, 1.5195, 1.22179], [9.907746, 0.0, 3.388737], [2.539374, 1.5195, 3.388737], [5.063853, 0.0, 3.596211], [12.432225, 1.5195, 3.596211], [14.829701, 0.0, 3.610043], [7.461329, 1.5195, 3.610043], [5.030741, 0.0, 0.027663], [12.399113, 1.5195, 0.027663], [13.080733, 0.0, 4.582864], [5.712362, 1.5195, 4.582864], [14.709708, 0.0, 1.775053], [7.341336, 1.5195, 1.775053], [3.401766, 0.0, 2.835474], [10.770138, 1.5195, 2.835474]]}, "structure_after_relaxing_A": {"symbols": ["O", "O", "O", "O", "O", "O", "O", "O", "O", "O", "O", "O", "In", "Al", "Al", "Al", "Al", "Ga", "Al", "Ga"], "cell": [[14.736743, 0.0, 0.0], [0.0, 3.039, 0.0], [3.447708, 0.0, 4.60645]], "positions": [[3.0753, 0.0, 1.084934], [10.786564, 1.5195, 0.924691], [13.107304, 0.0, 0.940827], [5.779257, 1.5195, 1.164332], [8.39923, 0.0, 1.19437], [15.461669, 1.5195, 1.250026], [10.146071, 0.0, 3.333217], [2.551399, 1.5195, 3.383127], [4.890428, 0.0, 3.708285], [12.624684, 1.5195, 3.63986], [14.911138, 0.0, 3.560361], [7.292937, 1.5195, 3.579047], [4.986495, 0.0, 0.007771], [12.436574, 1.5195, -0.031652], [13.289766, 0.0, 4.57305], [5.584055, 1.5195, 4.620743], [14.695327, 0.0, 1.755765], [7.491988, 1.5195, 1.723781], [3.319764, 0.0, 2.875812], [11.014566, 1.5195, 2.776159]]}}], "superlattice": {"thicknesses_A": {"β-Al₀.₇₅Ga₁.₂₅O₃": 13.7, "β-Al₁.₂₅In₀.₂₅Ga₀.₅O₃": 13.8}, "atoms_held": [1, 4, 7, 10, 13, 16, 19, 22, 25, 28, 31, 34, 37, 40, 43, 46, 49, 52, 55, 58, 61, 64, 67, 70, 73, 76, 79, 82, 85, 88, 91, 94, 97, 100, 103, 106, 109, 112, 115, 118], "structure_before_relaxing_A": {"symbols": ["O", "O", "O", "O", "O", "O", "O", "O", "O", "O", "O", "O", "O", "O", "O", "O", "O", "O", "O", "O", "O", "O", "O", "O", "O", "O", "O", "O", "O", "O", "O", "O", "O", "O", "O", "O", "Al", "Al", "Al", "Al", "Al", "Al", "Al", "Al", "Al", "Ga", "Ga", "Ga", "Ga", "Ga", "Ga", "Ga", "Ga", "Ga", "Ga", "Ga", "Ga", "Ga", "Ga", "Ga", "O", "O", "O", "O", "O", "O", "O", "O", "O", "O", "O", "O", "O", "O", "O", "O", "O", "O", "O", "O", "O", "O", "O", "O", "O", "O", "O", "O", "O", "O", "O", "O", "O", "O", "O", "O", "In", "In", "In", "Al", "Al", "Al", "Al", "Al", "Al", "Al", "Al", "Al", "Al", "Al", "Al", "Ga", "Ga", "Ga", "Al", "Al", "Al", "Ga", "Ga", "Ga"], "cell": [[14.736743, 0.0, 0.0], [0.0, 3.039, 0.0], [5.941789, 0.0, 27.563046]], "positions": [[3.366894, 0.0, 0.989491], [6.81203, 0.0, 5.570723], [10.257166, 0.0, 10.151955], [10.685802, 1.5195, 0.977762], [14.130938, 1.5195, 5.558994], [2.839331, 1.5195, 10.140226], [13.026165, 0.0, 0.95332], [1.734558, 0.0, 5.534552], [5.179694, 0.0, 10.115784], [5.727219, 1.5195, 0.944212], [9.172355, 1.5195, 5.525444], [12.617491, 1.5195, 10.106676], [8.285823, 0.0, 1.168453], [11.730959, 0.0, 5.749685], [15.176095, 0.0, 10.330917], [0.837017, 1.5195, 1.206812], [4.282153, 1.5195, 5.788044], [7.727289, 1.5195, 10.369276], [9.942238, 0.0, 3.404323], [13.387374, 0.0, 7.985555], [16.83251, 0.0, 12.566787], [2.515341, 1.5195, 3.410379], [5.960477, 1.5195, 7.991611], [9.405613, 1.5195, 12.572843], [5.099283, 0.0, 3.573707], [8.544419, 0.0, 8.154939], [11.989555, 0.0, 12.736171], [12.503908, 1.5195, 3.625281], [15.949044, 1.5195, 8.206513], [4.657437, 1.5195, 12.787745], [14.843493, 0.0, 3.618085], [3.551886, 0.0, 8.199317], [6.997022, 0.0, 12.780549], [7.559053, 1.5195, 3.590447], [11.004189, 1.5195, 8.171679], [14.449325, 1.5195, 12.752911], [5.052019, 0.0, 0.01432], [8.497155, 0.0, 4.595552], [11.942291, 0.0, 9.176784], [12.354915, 1.5195, 0.018298], [1.063308, 1.5195, 4.59953], [4.508444, 1.5195, 9.180762], [13.170861, 0.0, 4.571819], [16.615997, 0.0, 9.153051], [5.32439, 0.0, 13.734283], [5.798531, 1.5195, 4.563366], [9.243667, 1.5195, 9.144598], [12.688803, 1.5195, 13.72583], [14.681985, 0.0, 1.752213], [3.390378, 0.0, 6.333445], [6.835514, 0.0, 10.914677], [7.394393, 1.5195, 1.723624], [10.839529, 1.5195, 6.304856], [14.284665, 1.5195, 10.886088], [3.406225, 0.0, 2.856964], [6.851361, 0.0, 7.438196], [10.296497, 0.0, 12.019428], [10.83089, 1.5195, 2.849446], [14.276026, 1.5195, 7.430678], [2.984419, 1.5195, 12.01191], [13.410708, 0.0, 14.82863], [16.858416, 0.0, 19.43508], [5.569381, 0.0, 24.04153], [6.385229, 1.5195, 14.668387], [9.832937, 1.5195, 19.274837], [13.280645, 1.5195, 23.881287], [8.705969, 0.0, 14.684523], [12.153677, 0.0, 19.290973], [15.601385, 0.0, 23.897423], [16.114665, 1.5195, 14.908028], [4.82563, 1.5195, 19.514478], [8.273338, 1.5195, 24.120928], [3.997895, 0.0, 14.938066], [7.445603, 0.0, 19.544516], [10.893311, 0.0, 24.150966], [11.060334, 1.5195, 14.993722], [14.508042, 1.5195, 19.600172], [17.95575, 1.5195, 24.206622], [5.744736, 0.0, 17.076913], [9.192444, 0.0, 21.683363], [12.640152, 0.0, 26.289813], [12.886807, 1.5195, 17.126823], [16.334515, 1.5195, 21.733273], [19.782223, 1.5195, 26.339723], [15.225836, 0.0, 17.451981], [18.673544, 0.0, 22.058431], [7.384509, 0.0, 26.664881], [8.223349, 1.5195, 17.383556], [11.671057, 1.5195, 21.990006], [15.118765, 1.5195, 26.596456], [10.509803, 0.0, 17.304057], [13.957511, 0.0, 21.910507], [17.405219, 0.0, 26.516957], [17.628345, 1.5195, 17.322743], [6.33931, 1.5195, 21.929193], [9.787018, 1.5195, 26.535643], [15.321903, 0.0, 13.751467], [4.032868, 0.0, 18.357917], [7.480576, 0.0, 22.964367], [8.035239, 1.5195, 13.712044], [11.482947, 1.5195, 18.318494], [14.930655, 1.5195, 22.924944], [8.888431, 0.0, 18.316746], [12.336139, 0.0, 22.923196], [15.783847, 0.0, 27.529646], [15.919463, 1.5195, 18.364439], [19.367171, 1.5195, 22.970889], [2.136347, 1.5195, 0.014293], [10.293992, 0.0, 15.499461], [13.7417, 0.0, 20.105911], [17.189408, 0.0, 24.712361], [17.827396, 1.5195, 15.467477], [6.538361, 1.5195, 20.073927], [9.986069, 1.5195, 24.680377], [13.655172, 0.0, 16.619508], [17.10288, 0.0, 21.225958], [5.813845, 0.0, 25.832408], [6.613231, 1.5195, 16.519855], [10.060939, 1.5195, 21.126305], [13.508647, 1.5195, 25.732755]]}, "structure_after_relaxing_A": {"symbols": ["O", "O", "O", "O", "O", "O", "O", "O", "O", "O", "O", "O", "O", "O", "O", "O", "O", "O", "O", "O", "O", "O", "O", "O", "O", "O", "O", "O", "O", "O", "O", "O", "O", "O", "O", "O", "Al", "Al", "Al", "Al", "Al", "Al", "Al", "Al", "Al", "Ga", "Ga", "Ga", "Ga", "Ga", "Ga", "Ga", "Ga", "Ga", "Ga", "Ga", "Ga", "Ga", "Ga", "Ga", "O", "O", "O", "O", "O", "O", "O", "O", "O", "O", "O", "O", "O", "O", "O", "O", "O", "O", "O", "O", "O", "O", "O", "O", "O", "O", "O", "O", "O", "O", "O", "O", "O", "O", "O", "O", "In", "In", "In", "Al", "Al", "Al", "Al", "Al", "Al", "Al", "Al", "Al", "Al", "Al", "Al", "Ga", "Ga", "Ga", "Al", "Al", "Al", "Ga", "Ga", "Ga"], "cell": [[14.736743, 0.0, 0.0], [0.0, 3.039, 0.0], [5.941789, 0.0, 27.563046]], "positions": [[3.287347, -0.0, 0.938268], [6.81203, 0.0, 5.570723], [10.247143, 0.0, 10.139107], [10.698644, 1.5195, 0.94305], [14.130938, 1.5195, 5.558994], [2.850528, 1.5195, 10.095449], [13.048015, 0.0, 0.911638], [1.734558, 0.0, 5.534552], [5.165308, -0.0, 10.132971], [5.699281, 1.5195, 0.945286], [9.172355, 1.5195, 5.525444], [12.582271, 1.5195, 10.084964], [8.281275, 0.0, 1.146619], [11.730959, 0.0, 5.749685], [15.18057, -0.0, 10.353022], [0.884417, 1.5195, 1.187059], [4.282153, 1.5195, 5.788044], [7.714356, 1.5195, 10.351703], [9.939397, 0.0, 3.388651], [13.387374, 0.0, 7.985555], [17.064984, 0.0, 12.484096], [2.514842, 1.5195, 3.41006], [5.960477, 1.5195, 7.991611], [9.393041, 1.5195, 12.540909], [5.075956, -0.0, 3.556996], [8.544419, 0.0, 8.154939], [11.893828, -0.0, 12.814273], [12.492837, 1.5195, 3.619389], [15.949044, 1.5195, 8.206513], [4.786265, 1.5195, 12.799956], [14.8391, 0.0, 3.601101], [3.551886, 0.0, 8.199317], [7.067672, 0.0, 12.777916], [7.551302, 1.5195, 3.58021], [11.004189, 1.5195, 8.171679], [14.237759, 1.5195, 12.687394], [5.000252, -0.0, 0.024507], [8.497155, 0.0, 4.595552], [11.920182, 0.0, 9.150539], [12.372608, 1.5195, -0.032452], [1.063308, 1.5195, 4.59953], [4.507334, 1.5195, 9.149772], [13.167555, 0.0, 4.55281], [16.615997, 0.0, 9.153051], [5.427226, 0.0, 13.750444], [5.784045, 1.5195, 4.540212], [9.243667, 1.5195, 9.144598], [12.535141, 1.5195, 13.826854], [14.713629, 0.0, 1.717216], [3.390378, 0.0, 6.333445], [6.837594, -0.0, 10.921379], [7.38525, 1.5195, 1.705727], [10.839529, 1.5195, 6.304856], [14.242359, 1.5195, 10.831277], [3.380116, 0.0, 2.810025], [6.851361, 0.0, 7.438196], [10.268492, -0.0, 11.999961], [10.827439, 1.5195, 2.821173], [14.276026, 1.5195, 7.430678], [3.179407, 1.5195, 11.926226], [13.481518, 0.0, 14.878242], [16.858416, 0.0, 19.43508], [5.581317, -0.0, 24.054245], [6.366689, 1.5195, 14.707674], [9.832937, 1.5195, 19.274837], [13.267285, 1.5195, 23.927429], [8.680584, -0.0, 14.728514], [12.153677, 0.0, 19.290973], [15.612862, 0.0, 23.88368], [16.113951, 1.5195, 14.908711], [4.82563, 1.5195, 19.514478], [8.318421, 1.5195, 24.141842], [3.990697, -0.0, 14.962978], [7.445603, 0.0, 19.544516], [10.896332, 0.0, 24.122308], [11.011563, 1.5195, 15.028092], [14.508042, 1.5195, 19.600172], [17.964619, 1.5195, 24.221813], [5.749946, -0.0, 17.100141], [9.192444, 0.0, 21.683363], [12.411194, -0.0, 26.375179], [12.892031, 1.5195, 17.134073], [16.334515, 1.5195, 21.733273], [19.791915, 1.5195, 26.370338], [15.245498, -0.0, 17.472546], [18.673544, 0.0, 22.058431], [7.472157, 0.0, 26.601444], [8.237235, 1.5195, 17.387784], [11.671057, 1.5195, 21.990006], [14.991057, 1.5195, 26.588469], [10.514778, -0.0, 17.325359], [13.957511, 0.0, 21.910507], [17.334173, -0.0, 26.523219], [17.62822, 1.5195, 17.332414], [6.33931, 1.5195, 21.929193], [9.987935, 1.5195, 26.590729], [15.358421, 0.0, 13.725385], [4.032868, 0.0, 18.357917], [7.500053, -0.0, 22.991445], [8.01644, 1.5195, 13.763199], [11.482947, 1.5195, 18.318494], [14.931178, 1.5195, 22.951897], [8.89216, -0.0, 18.338319], [12.336139, 0.0, 22.923196], [15.676169, -0.0, 27.521698], [15.933415, 1.5195, 18.386965], [19.367171, 1.5195, 22.970889], [2.283891, 1.5195, -0.079239], [10.257912, -0.0, 15.54178], [13.7417, 0.0, 20.105911], [17.183574, -0.0, 24.710465], [17.817048, 1.5195, 15.482039], [6.538361, 1.5195, 20.073927], [10.038001, 1.5195, 24.722409], [13.680351, -0.0, 16.664528], [17.10288, 0.0, 21.225958], [5.839522, 0.0, 25.84914], [6.615997, 1.5195, 16.5514], [10.060939, 1.5195, 21.126305], [13.32112, 1.5195, 25.813285]]}}, "run_times": ["r²SCAN relaxation of a strained layer in the DFT code, 2 runs (20 atoms): 44 to 46 s each on 16 vCPUs (AMD EPYC, Intel Xeon).", "r²SCAN bands and permittivity of a strained layer in the DFT code, 2 runs (20 atoms): 147 to 166 s each on 16 vCPUs (AMD EPYC).", "r²SCAN, HSE06, dielectric-dependent hybrid and spin–orbit levels of a strained layer in the DFT code, 2 runs (20 atoms): 38 to 56 s each on 16 vCPUs (AMD EPYC, Intel Xeon).", "r²SCAN relaxation of the superlattice (120 atoms): 52 s on 16 vCPUs (AMD EPYC)."]}